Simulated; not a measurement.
{"formula": "TlV2TeO8", "space_group": "C2/m", "property": "relaxed structure and formation energy", "method": {"name": "r²SCAN", "program": "our DFT code", "known_error": "On oxides and halides in our tests, it missed measured formation enthalpies by 0.07 eV per atom and volumes by 1% on average. Its competing phases and elements may have used any of our builds. Put on one zero, their energies agreed within 0.13 meV per atom in nine of ten, but about one magnetic run in fifty ended in another state."}, "notes": ["A learned potential took the relaxation's first steps, and DFT finished it. No distortion of lower symmetry was looked for, except any that an order of spins or orbitals brings, so the crystal may be unstable against one.", "The values with spin–orbit coupling rest on a further run, with no atom moved. All the others leave it out. In our tests on six compounds, our DFT code and VASP differed by 0.01 eV per atom on average in the coupling's effect on the formation energy.", "The hull is built from a list of measured and predicted phases of these elements, in the same method. Most of those were relaxed by a learned potential and then loosely by DFT, which in a few left the potential's cell as it was.", "In our tests the cohesive energies of 22 transition metals missed by 0.4 eV per atom on average, and a compound carries its elements' errors in proportion.", "Without spin–orbit coupling, which lowers free atoms of Tl, Pb, Bi and Po, the cohesive energy is too high.", "The states at the Fermi level are averaged over about 0.1 eV.", "A label such as O1 counts that element's sites, in the structure's order.", "The formation energy is relative to hcp Tl, bcc V, trigonal Te and O₂ molecules.", "Our list of phases has no other structure of this formula, so none was compared."], "values": {"formation_energy_eV_per_atom": -1.853, "energy_above_hull_meV_per_atom": 57, "cohesive_energy_eV_per_atom": 4.89, "band_gap_eV": 0.0, "states_at_fermi_level_per_eV_per_atom": 0.19, "unenhanced_sommerfeld_coefficient_mJ_per_K2_per_mol_of_atoms": 0.46, "density_g_per_cm3": 4.68, "volume_Å3_per_atom": 16.63, "magnetic_order": "none", "formation_energy_with_spin_orbit_eV_per_atom": -1.83, "band_gap_with_spin_orbit_eV": 0.0, "states_at_fermi_level_with_spin_orbit_per_eV_per_atom": 0.19, "dimensions_of_bonding": 3, "is_polar": false, "nearest_neighbours_Å": {"V–O": 1.61, "Te–O": 1.98, "Tl–O": 2.92}, "neighbours": {"Tl": "10 O (4 at 2.92, 2 at 2.96 and 4 at 3.37 Å)", "V": "4 O (1 at 1.61, 1 at 1.75 and 2 at 1.77 Å) [VO₄ tetrahedron]", "Te": "6 O (2 at 1.98 and 4 at 2.00 Å) [TeO₆ octahedron]", "O1": "1 V at 1.75 Å and 1 Te at 1.98 Å (V–O–Te 144°)", "O2": "1 V at 1.61 Å and 3 Tl (1 at 2.96 and 2 at 3.37 Å)", "O3": "1 V at 1.77 Å, 1 Te at 2.00 Å (V–O–Te 136°) and 1 Tl at 2.92 Å"}, "shortest_distances_of_other_pairs_Å": {"Tl–V": 3.82}, "lowest_mixture_of_other_formulas": [{"formula": "TlV3O8", "space_group": "P2_1/m", "share_of_atoms": 0.5, "formation_energy_eV_per_atom": -2.337, "structure_is_from": "the Materials Project"}, {"formula": "TlVTeO6", "space_group": "Ima2", "share_of_atoms": 0.375, "formation_energy_eV_per_atom": -1.624, "structure_is_by_analogy": true}, {"formula": "TeO2", "space_group": "P4_32_12", "share_of_atoms": 0.125, "formation_energy_eV_per_atom": -1.056, "structure_is_from": "the Materials Project"}], "energy_above_that_mixture_meV_per_atom": 57}, "structure": {"cell": {"a": 8.758, "b": 5.707, "c": 8.008, "beta": 94.49}, "sites": [["Tl", "2a", 0, 0, 0], ["V", "4i", 0.3752, 0, 0.702], ["Te", "2c", 0, 0, 0.5], ["O", "4i", 0.2259, 0, 0.5438], ["O", "4i", 0.314, 0, 0.8866], ["O", "8j", 0.0154, 0.2427, 0.3222]], "relaxed_in": "r²SCAN", "before_relaxation": {"source": "a calculated one from the Alexandria database", "space_group": "C2/m", "cell": {"a": 9.029, "b": 5.788, "c": 8.183, "beta": 92.74}, "sites": [["Tl", "2a", 0, 0, 0], ["V", "4i", 0.3671, 0, 0.7004], ["Te", "2c", 0, 0, 0.5], ["O", "4i", 0.2224, 0, 0.5468], ["O", "4i", 0.305, 0, 0.8866], ["O", "8j", 0.0231, 0.2428, 0.3228]]}}, "notes_on_the_results": {"notes": ["Through its 10 O, Tl shares edges with 6 Tl, 4 V and 2 Te, and corners with 2 V. Through its 4 O, V shares edges with 2 Tl, and corners with 1 Tl and 3 Te. Through its 6 O, Te shares edges with 2 Tl, and corners with 6 V.", "No lower state came from starting with parallel or opposed spins.", "Its Fermi level lies about 0.3 eV above a gap of about 2.1 eV, with 1 electron between them for every 12 atoms, and about 0.6 eV below a gap of about 0.4 eV, with 1 hole between them for every 12 atoms."]}, "run_times": {"relaxation_and_ground_state": ["The learned potential PET-OMat, first guess at the structure, which DFT may not use (12 atoms): 6 s on 4 vCPUs (AMD EPYC).", "Our DFT code, r²SCAN single point, 2 runs (12 atoms): 11 s (128 k-points, light settings) and 25 s (48 k-points, spin-polarised) on 4 vCPUs (Intel Xeon).", "Our DFT code, r²SCAN single point, 7 runs (spin-polarised, light settings): from 10 s (12 atoms, 128 k-points) to 20 s (24 atoms, 64 k-points) on 16 vCPUs (Intel Xeon), summing to 1.7 min.", "Our DFT code, r²SCAN relaxation, 2 runs (12 atoms): 23 s (432 k-points, 2 steps) and 31 s (196 k-points, 8 steps) on 16 vCPUs (Intel Xeon).", "Our DFT code, r²SCAN single point with band energies (12 atoms, 240 k-points, bands at 282 k-points): 24 s on 16 vCPUs (Intel Xeon).", "Our DFT code, r²SCAN single point with density of states (12 atoms, 108 k-points, 864-point k-mesh for the density of states): 14 s on 16 vCPUs (Intel Xeon).", "Our DFT code, r²SCAN+SOC single point with density of states (12 atoms, 108 k-points, 864-point k-mesh for the density of states): 39 s on 16 vCPUs (Intel Xeon).", "Together these used 65 vCPU-minutes."]}}